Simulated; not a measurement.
{"formula": "Rb2Al2V2O9", "space_group": "P-1", "property": "band gap", "method": {"name": "HSE06, without phonons or spin–orbit coupling, but for the values that name the coupling", "program": "dft"}, "notes": ["Coordinates of k are in the reciprocal axes of the conventional cell."], "structure": {"cell": {"a": 5.128, "b": 7.441, "c": 7.534, "alpha": 97.57, "beta": 107.45, "gamma": 108.87}, "sites": [["Rb", "2i", 0.2006, 0.814, 0.6641], ["Al", "2i", 0.1688, 0.2279, 0.9759], ["V", "2i", 0.3666, 0.6623, 0.2354], ["O", "1a", 0, 0, 0], ["O", "2i", 0.0496, 0.7089, 0.2173], ["O", "2i", 0.2816, 0.4102, 0.1895], ["O", "2i", 0.3942, 0.2253, 0.5476], ["O", "2i", 0.5068, 0.7588, 0.0701]], "relaxed_in": "r²SCAN", "starting_structure": "a calculated one from the Open Quantum Materials Database"}, "values": {"band_gap_eV": 5.15, "gap_type": "indirect, but nearly direct", "valence_top_at": "zone-boundary point k = (−0.5, 0.5, 0.5)", "conduction_bottom_at": "zone-boundary point k = (0.5, 0, 0)", "least_direct_gap_eV": 5.16, "least_direct_gap_at": "zone-boundary point k = (0.5, 0, 0)", "band_gap_with_spin_orbit_eV": 5.15}, "ground_state": {"method": "r²SCAN", "program": "dft", "energy_above_hull_meV_per_atom": 31, "band_gap_eV": 3.85, "magnetic_order": "none"}, "notes_on_the_results": {"notes": ["Spin–orbit coupling doesn't change the gap in r²SCAN on this structure, and so is taken not to change HSE06's."], "on_the_method": {"known_error": "In our tests on 35 oxides of early transition metals to which it gave over 4 eV, HSE06's gap was always wider than the measured one, mostly an edge of absorption, by 1.0 eV on average."}}, "run_times": {"this_property": ["HSE06 single point with band energies (15 atoms, 24 k-points, bands at 5 k-points): 21 s on 16 vCPUs (Intel Xeon).", "r²SCAN+SOC single point with band energies (15 atoms, 45 k-points, with a search for the band edges over many further k-points): 15 s on 16 vCPUs (Intel Xeon).", "Together these used 9.6 vCPU-minutes.", "Of these, the runs added for a study of the band edges with spin–orbit coupling (methods run: r²SCAN+SOC) used 4.0 vCPU-minutes.", "A calculation may also rest on runs that weren't added for it."]}}